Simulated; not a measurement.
{"formula": "SrAgVO4", "space_group": "P2_1/m", "property": "relaxed structure and formation energy", "method": {"name": "r²SCAN", "program": "dft", "known_error": "On oxides and halides in our tests, it missed measured formation enthalpies by 0.07 eV per atom and volumes by 1% on average. Its competing phases and elements may have used any of our builds. Put on one zero, their energies agreed within 0.13 meV per atom in nine of ten, but about one magnetic run in fifty ended in another state."}, "notes": ["A learned potential took the relaxation's first steps, and DFT finished it. No distortion of lower symmetry was looked for, except any that an order of spins or orbitals brings, so the crystal may be unstable against one.", "The hull is built from a list of measured and predicted phases of these elements, in the same method. Most of those were relaxed by a learned potential and then loosely by DFT, which in a few left the potential's cell as it was.", "In our tests the cohesive energies of 22 transition metals missed by 0.4 eV per atom on average, and a compound carries its elements' errors in proportion.", "A label such as O1 counts that element's sites, in the structure's order.", "The formation energy is relative to fcc Ag, fcc Sr (ferromagnetic in r²SCAN, unlike the real metal; the moments lower that metal by about 8 meV per Sr atom), bcc V and O₂ molecules.", "Our list of phases has no other structure of this formula, so none was compared.", "r²SCAN puts Cu's and Ag's filled d levels too high, so such a compound's gap is typically 0.8 to 1.5 eV too narrow, and can close."], "caution": "Some of these results are doubtful; see the notes after them.", "structure": {"cell": {"a": 5.577, "b": 5.825, "c": 7.035, "beta": 113.17}, "sites": [["Ag", "2e", 0.0953, 0.25, 0.4869], ["Sr", "2e", 0.2945, 0.25, 0.0609], ["V", "2e", 0.7223, 0.25, 0.6839], ["O", "2e", 0.4956, 0.25, 0.7967], ["O", "2e", 0.6076, 0.25, 0.4219], ["O", "4f", 0.0729, 0.5194, 0.2211]], "relaxed_in": "r²SCAN", "before_relaxation": {"source": "a calculated one from the Alexandria database", "space_group": "P2_1/m", "cell": {"a": 5.793, "b": 6.334, "c": 6.726, "beta": 111.75}, "sites": [["Ag", "2e", 0.05, 0.25, 0.4486], ["Sr", "2e", 0.2549, 0.25, 0.0324], ["V", "2e", 0.6864, 0.25, 0.6593], ["O", "2e", 0.4346, 0.25, 0.7448], ["O", "2e", 0.6148, 0.25, 0.3847], ["O", "4f", 0.1196, 0.5331, 0.2262]]}}, "values": {"formation_energy_eV_per_atom": -2.35, "energy_above_hull_meV_per_atom": 66, "cohesive_energy_eV_per_atom": 5.31, "band_gap_eV": 2.9, "gap_is_direct": true, "least_direct_gap_eV": 2.9, "density_g_per_cm3": 4.91, "volume_Å3_per_atom": 15.01, "magnetic_order": "none", "dimensions_of_bonding": 3, "is_polar": false, "nearest_neighbours_Å": {"V–O": 1.7, "Ag–O": 2.41, "Sr–O": 2.45}, "neighbours": {"Ag": "7 O (4 at 2.41 to 2.57 and 3 at 2.90 to 3.07 Å), 1 V at 2.92 Å and 2 Ag at 3.13 Å [2 more O at 3.29 Å]", "Sr": "8 O (6 at 2.45 to 2.60 and 2 at 3.15 Å)", "V": "4 O (1 at 1.70, 2 at 1.72 and 1 at 1.74 Å) and 1 Ag at 2.92 Å [VO₄ tetrahedron, angles 103 to 118°]", "O1": "1 V at 1.74 Å, 1 Ag at 2.43 Å and 3 Sr (1 at 2.52 and 2 at 3.15 Å)", "O2": "1 V at 1.70 Å, 1 Sr at 2.45 Å and 1 Ag at 2.57 Å", "O3": "1 V at 1.72 Å, 2 Ag at 2.41 and 2.90 Å and 2 Sr at 2.52 and 2.60 Å"}, "shortest_distances_of_other_pairs_Å": {"Sr–V": 3.25, "Ag–Sr": 3.58}, "lowest_mixture_of_other_formulas": [{"formula": "Sr3V2O8", "space_group": "R-3m", "share_of_atoms": 0.619, "formation_energy_eV_per_atom": -3.125, "structure_is_from": "the Materials Project"}, {"formula": "Ag3VO4", "space_group": "C2/c", "share_of_atoms": 0.381, "formation_energy_eV_per_atom": -1.264, "structure_is_from": "the Materials Project"}], "energy_above_that_mixture_meV_per_atom": 66}, "notes_on_the_results": {"notes": ["In a separate calculation of its elastic constants at 0 K, a strain lowered the structure's energy, so it came out mechanically unstable. These values are for it undistorted.", "Through its 7 O, Ag shares faces with 2 Sr and 1 V, edges with 2 Ag and 1 V, and corners with 2 Ag, 7 Sr and 2 V. Through its 8 O, Sr shares faces with 2 Ag, edges with 4 Sr and 3 V, and corners with 7 Ag, 2 Sr and 2 V. Through its 4 O, V shares a face with 1 Ag, edges with 1 Ag and 3 Sr, and corners with 2 Ag and 2 Sr.", "No moments survive from a start with parallel spins.", "The band gap is direct, at Γ."]}, "run_times": {"relaxation_and_ground_state": ["The learned potential PET-OMat, first guess at the structure, which DFT may not use (14 atoms): 11 s on 4 vCPUs (AMD EPYC).", "r²SCAN single point, 2 runs (14 atoms): 18 s (48 k-points, spin-polarised) and 21 s (192 k-points) on 4 vCPUs (AMD EPYC).", "r²SCAN relaxation, 2 runs (14 atoms, 48 k-points): 8 s (2 steps) and 11 s (9 steps) on 16 vCPUs (AMD EPYC).", "r²SCAN single point with band energies (14 atoms, 48 k-points, bands at 113 k-points): 8 s on 16 vCPUs (AMD EPYC).", "r²SCAN single point with band energies (14 atoms, 48 k-points, bands at 5 k-points): 10 s on 4 vCPUs (AMD EPYC).", "Together these used 11 vCPU-minutes."]}}